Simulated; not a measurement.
{"formula": "Mn2Pd7Cu2", "space_group": "Imm2", "property": "magnetic ground state among collinear orders", "method": {"name": "r²SCAN", "program": "dft", "known_error": "On metals of V to Ni other than oxides and halides in our tests, it told rightly whether a magnet has a net moment or is an antiferromagnet in 82 of 96, made strong magnets' net moments 14% too large on average, and gave moments to 13 of 22 that have no magnetic order. Its competing phases and elements may have used any of our builds. Put on one zero, their energies agreed within 0.13 meV per atom in nine of ten, but about one magnetic run in fifty ended in another state."}, "notes": ["The moments are spins alone, and a site's is that within a sphere whose radius is about 0.4 of its atom's shortest bond.", "A label such as Pd2 counts that element's sites, in the structure's order.", "Plain r²SCAN's moments in the antiferromagnetic metals that we tested were about right where the measured ones are large, but 1 to 2 μB too high where those are about 2 μB or less. Plain r²SCAN also gives moments, small or large, to many metals that have no magnetic order."], "caution": "Some of these results are doubtful; see the notes after them.", "values": {"magnetic_order": "antiferromagnetic", "kind_of_order_is_decided_in_this_method": true, "net_moment_μB_per_formula_unit": 0.0, "site_moments_μB": {"Mn": [4.03, -4.03], "Pd2": [0.04, -0.04]}, "list_of_orders": [{"order": "the ground state's order (spins opposed in all of the Mn–Mn pairs at 4.12 Å, all at 4.68 Å and all at 6.48 Å)", "energy_meV_per_magnetic_atom": -32}, {"order": "spins opposed in all of the Mn–Mn pairs at 4.12 Å, none at 4.68 Å and none at 6.48 Å", "energy_meV_per_magnetic_atom": -30}, {"order": "spins opposed in half of the Mn–Mn pairs at 4.12 Å, none at 4.68 Å and all at 6.48 Å", "energy_meV_per_magnetic_atom": -27}, {"order": "spins opposed in none of the Mn–Mn pairs at 4.12 Å, all at 4.68 Å and all at 6.48 Å", "energy_meV_per_magnetic_atom": -25}, {"order": "parallel spins", "energy_meV_per_magnetic_atom": 0}]}, "structure": {"cell": {"a": 4.224, "b": 11.161, "c": 6.834}, "sites": [["Mn", "4d", 0, 0.2095, 0], ["Pd", "2a", 0, 0, 0.1624], ["Pd", "4d", 0, 0.1396, 0.4937], ["Pd", "4d", 0, 0.3498, 0.7077], ["Pd", "4d", 0, 0.3621, 0.2926], ["Cu", "2a", 0, 0, 0.7906], ["Cu", "2b", 0, 0.5, 0.9908]], "relaxed_in": "r²SCAN", "starting_structure": "a calculated one from the Alexandria database"}, "ground_state": {"method": "r²SCAN", "program": "dft", "energy_above_hull_meV_per_atom": 95}, "notes_on_the_results": {"notes": ["By their coarse meshes of k-points, the list's energies can be several meV off.", "Spins are opposed in all of the Mn–Mn pairs at 4.12 Å and in none at 4.22 Å. The spins form alternating (011) layers, 2.4 to 3.4 Å apart.", "This is the lowest state found from nine collinear starts. The list's distances and energies, per Mn, are from rougher runs with fewer k-points, on the structure relaxed from parallel spins. With the full k-points, and relaxed only where that promised a gain, this state lies 33 meV per Mn below parallel spins. Relaxing this order promised next to no gain, so its structure is the one to which the parallel start relaxed. The list leaves out further states, from −21 up."]}}